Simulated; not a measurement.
{"formula": "CaTiO3", "space_group": "Pm-3m", "property": "an error bar on a formation energy", "method": {"name": "BEEF-vdW's ensemble, starting from the crystal as relaxed in r²SCAN", "program": "VASP 6.6.1", "settings": {"compare": "elements"}, "run_in": "BEEF-vdW", "as_run": ["Energies in BEEF-vdW, by VASP. Each spread is one standard deviation over its ensemble of functionals, with the structures and densities held.", "The crystal was relaxed again in BEEF-vdW, without spin, as its ground state had no moments, and its volume grew by 3.3%."], "by_quantity": ["formation energy: BEEF-vdW, with its ensemble's spread"], "in_general": "The crystal, its elements and competing phases are relaxed in BEEF-vdW, which has an ensemble of variants (Wellendorff et al., 2012). All variants are GGAs with the same dispersion, so their spread misses shared errors. Of our 124 nonmagnetic compounds, 65% had a measured enthalpy within one spread. BEEF-vdW's formation enthalpies averaged 0.18 eV per atom too shallow for insulators, 0.12 for carbides, nitrides and borides, and about right for intermetallics. VASP gives the energies, their parts, forces and stresses, and ASE makes the ensemble's members from the parts. Our own scripts step the structures to their minima, take differences between phases, and work out the members' spread and shares."}, "notes": ["Energies in BEEF-vdW, by VASP. Each spread is one standard deviation over its ensemble of functionals, with the structures and densities held.", "It wasn't set against any competing phase."], "values": {"formation_energy_in_BEEF-vdW_in_eV_per_atom": -3.119, "spread_of_the_formation_energy_over_BEEF-vdW's_ensemble_in_eV_per_atom": 0.304}, "structure": {"cell": {"a": 3.852}, "sites": [["Ca", "1a", 0, 0, 0], ["Ti", "1b", 0.5, 0.5, 0.5], ["O", "3c", 0, 0.5, 0.5]], "relaxed_in": "r²SCAN", "starting_structure": "a calculated one from the Materials Project"}, "notes_on_the_results": {"notes": ["The crystal was relaxed again in BEEF-vdW, without spin, as its ground state had no moments, and its volume grew by 3.3%.", "Formation energy: −3.119 eV per atom, with a spread of 0.304, from fcc Ca (space group Fm-3m), hcp Ti (space group P6_3/mmc) and O₂ molecules."], "on_the_method": {"caveats": ["At room temperature the crystal is orthorhombic, so a measurement may be of that form and not of this one."], "uncertainty_of_the_calculation": {"formation energy": "0.3 eV per atom"}}}, "run_times": {"this_calculation": ["VASP, BEEF-vdW single point, 2 runs (5 atoms): 12 s (5×5×5 k-mesh, light settings) and 23 s (500 k-points) on 16 vCPUs.", "The learned potential PET-OMat, finite-difference Hessian to precondition DFT's relaxation (5 atoms): 8 s on 4 vCPUs (AMD EPYC).", "VASP, BEEF-vdW relaxation (5 atoms, 5×5×5 k-mesh, 3 steps): 62 s on 16 vCPUs (AMD EPYC).", "VASP, BEEF-vdW single point with its error ensemble, 4 runs: from 15 s (1 atom, 14×14×14 k-mesh) to 4.4 min (2 atoms, 1 k-point, spin-polarised) on 16 vCPUs (AMD EPYC), summing to 5.6 min.", "Together these used 1.9 vCPU-hours."]}}